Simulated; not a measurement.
{"property": "capture of carriers at a defect's level", "host": "wurtzite AlN", "formula": "AlN", "space_group": "P6_3mc", "defect": "Al on a site of N", "symbol": "Al_N", "level": "(-1/-2)", "series": ["Capture at the levels of Al_N in wurtzite AlN", "Capture at the (-1/-2) level of Al_N in wurtzite AlN, alone and with a neighbouring defect", "Capture at the (-1/-2) level of defects on a site of N in wurtzite AlN", "Capture at the (-1/-2) level of Al on an anion's site, in several hosts"], "method": "Every value is calculated by DFT, and not measured, in our plane-wave PAW DFT code. Each is under its method's name: the screened hybrid HSE06; DD-r²SCAN, which is r²SCAN with a share of 1/ε∞ = 0.236 of unscreened exact exchange; the middle-range hybrid HISS; or plain r²SCAN, whose gap is too narrow. The cell has 160 sites, on r²SCAN's lattice, with one mean-value k-point and smooth cutoffs centred on 480 eV (HSE06 and HISS) and 510 eV (DD-r²SCAN and r²SCAN). Each charge's start came from a search of many sites, shapes and spins in r²SCAN and HSE06. HSE06 relaxed those starts. To find two states that a downhill path joins, one charge's structure is then given the other charge and relaxed. Each method relaxed both states at those spins, and followed each along the line through the minima, with closed shells kept unpolarised. Lower electronic states were searched for at both minima's structures, and not at the other points. The points take a looser SCF tolerance than the default, which moved a test's energy by under 0.2 meV. Where the carrier leaves its orbital on the defect, the difference of the two curves is extended as a straight line. Levels have Kumagai and Oba's correction (Phys. Rev. B 89, 195205), and count from that method's own band edges. The ions beyond the cell are added, as a second vibration that a point charge displaces, to the relaxation energies, Huang–Rhys factors, light, barriers and cross-sections. Cross-sections follow Alkauskas, Yan and Van de Walle (Phys. Rev. B 90, 075202), on each method's anharmonic curves. All take HSE06's electron–phonon coupling with the bands within 26 meV of the edge, uncorrected for the cell's charge, and a point charge's Sommerfeld factor at HSE06's harmonic mean mass. That analysis is by our own code. There is no spin–orbit coupling, dispersion term, vibrational entropy or narrowing of the gap by vibrations.", "lab_check": {"result": "This kind missed most of the marks that were set before it was compared with measurements. Only its levels passed. The figures are HSE06's, mostly for Si, Ge and GaN, and no gate oxide or silicon nitride was checked.", "levels": "Passed in HSE06 and DD-r²SCAN, and missed in the other two. 55 of 57 were found, and missed by 0.13 eV on average (10% of the gap), and by up to 0.67. DD-r²SCAN's missed by 0.13, HISS's by 0.18 and r²SCAN's by 0.28. Differences within a host missed by 0.14 eV, which is 90% of their mean size, though those over 0.2 eV had the right sign in 93% of pairs. The only three in oxides (Ga₂O₃ and ZnO) were all about 0.4 eV too shallow (34 to 71% of their depth). HSE06's gaps of GaN and AlN are 8% too narrow, and the other hybrids' 5 to 16% too wide. Oxides' gaps may be further off.", "relaxation_energies": "Missed. 20 were too large by 0.17 eV on average (53% of the measured mean), as an offset and not a factor, and the other hybrids' were larger still. In GaN about 0.07 eV of that comes from how the measured ones are defined. Changes within a host were good to 28%, and those over 0.1 eV had the right sign in 96% of pairs. Ten phonon energies were 37% too low, largely as they leave out the ions beyond the cell.", "light": "Missed. All 16 energies were too low, by 0.45 eV on average (17%; DD-r²SCAN's missed by 12% and HISS's by 11%) and by up to 1.3 in ZnO, though changes over 0.2 eV within a host all had the right sign. Ten widths in GaN were within 11% on average, but their order was unreliable.", "cross_sections": "Missed badly. 30 of 44 got a value. The 16 that release under three times their relaxation energy were off by a median factor of 10, and by up to 10⁵. The other 14 were off by a median factor of about 6,000, and by up to 10¹⁰ or more, nearly all too low, as were all 7 at attractive centres.", "barriers": "Missed. The cross-sections' own had a value for only 11, which missed by 0.02 eV on average, or as much as their size. Of the 16 classical barriers on the curves, 8 were under 0.1 eV, and the rest were 0.12 to 2.3 eV. So a high barrier or a small cross-section here doesn't show that the real capture is slow."}, "known_error": "A random sample, of 69 levels of 25 defects, was repeated in HSE06 in a cell about twice as large, at one k-point. In gaps over 2 eV the levels moved by 0.3% of the gap on average, the relaxation energies by 1.5% of their mean and the barriers by 5% of theirs. In narrower gaps those were 1.3%, 7% and 27%, the last mostly in a few cases. Cross-sections typically moved under twofold, but at worst by over 10⁵ (in Ge). By the later, fuller set of those repeats, about one in nine distances between the minima, and one in seven Huang–Rhys factors, moved by 10% or more. Searching 26 crossings in all coordinates changed their barriers by about 20% of their mean, and lowered 5 by over 0.1 eV. In a small cell, VASP's HSE06 repeated 172 sums of the two relaxation energies to 0.3% of their mean in the wider gaps, and to 0.5% in the narrower. In one more it ended in another electronic state, and was 55% higher. A barrier that rests on an extended curve is rough. Searching 47 defects again, with three times the random moves, found a state that was over 0.1 eV lower at 5 of their 154 stable charges (3%), all in oxides.", "definitions": "Q is the mass-weighted distance along the straight line from the higher charge's minimum (x = 0) to the lower's (x = 1). A charge's relaxation energy is its energy at the other's structure above its own minimum. Its phonon energy is from the cell's curvature along Q about that minimum, and its Huang–Rhys factor counts the phonons in its relaxation. A barrier on the curves is the least classical energy at which the two states meet, with the carrier at its band's edge. Tunnelling or a crossing off the line can make a real activation energy far lower, and a repulsive centre's field adds to it. Marcus's is (released − λ)²/4λ, for the mean relaxation energy λ, where the two are within twofold. A capture is inverted if it releases more than the final charge's relaxation energy. Light's energies are vertical ones, between the level and that band's edge. They're given where they lie in the gap and both charges keep the carrier on the defect, and don't show that it glows. A width is at half height, for a Gaussian. It takes one vibration along the line for all those in the cell, and so is narrower than they would give wherever soft and stiff ones both take part. A cross-section is for direct capture by many phonons alone, into one final structure, and is the coefficient over √(3kT/m), with the density-of-states mass. It leaves out capture through excited or hydrogen-like states, other vibrations, Auger capture and light, so a real one can be far larger. The carrier is taken to be in its band, though many oxides trap holes by themselves. A host's atom between the sites, with an empty site beside it, has sometimes just swung aside by about 1 Å, with its bonds whole. A small v is a vacancy.", "band_gap_eV": {"HSE06": 5.59, "DD-r²SCAN": 6.65, "HISS": 6.62, "r²SCAN": 4.91}, "level_above_valence_band_eV": {"HSE06": 4.67, "DD-r²SCAN": 5.28, "HISS": 5.25, "r²SCAN": 4.17}, "distance_between_the_minima_u½Å": {"HSE06": 1.46, "DD-r²SCAN": 1.47, "HISS": 1.47, "r²SCAN": 1.45}, "longest_move_of_an_atom_Å": {"HSE06": 0.13, "DD-r²SCAN": 0.15, "HISS": 0.14, "r²SCAN": 0.14}, "part_of_each_relaxation_energy_from_ions_beyond_the_cell_eV": 0.2, "states": [{"charge": -1, "net_spin_μB": 1, "structure_in_HSE06": "One Al lies on a 4-fold site of N, with 4 Al at 2.25 to 2.27 Å.", "relaxation_energy_eV": {"HSE06": 0.67, "DD-r²SCAN": 0.7, "HISS": 0.72, "r²SCAN": 0.66}, "phonon_energy_meV": {"HSE06": 43, "DD-r²SCAN": 44, "HISS": 45, "r²SCAN": 43}, "Huang_Rhys_factor": {"HSE06": 13.0, "DD-r²SCAN": 13.0, "HISS": 13.0, "r²SCAN": 12.0}}, {"charge": -2, "net_spin_μB": 0, "structure_in_HSE06": "One Al lies on a 4-fold site of N, with 5 Al at 2.22 to 2.79 Å.", "relaxation_energy_eV": {"HSE06": 0.66, "DD-r²SCAN": 0.69, "HISS": 0.71, "r²SCAN": 0.65}, "phonon_energy_meV": {"HSE06": 43, "DD-r²SCAN": 44, "HISS": 45, "r²SCAN": 43}, "Huang_Rhys_factor": {"HSE06": 12.0, "DD-r²SCAN": 13.0, "HISS": 13.0, "r²SCAN": 12.0}}], "electron_capture": {"reaction": "Al_N(-1) + e⁻ → Al_N(-2)", "centre": "repulsive", "energy_released_eV": {"HSE06": 0.93, "DD-r²SCAN": 1.37, "HISS": 1.37, "r²SCAN": 0.74}, "barrier_on_the_curves_eV": {"HSE06": 0.03, "r²SCAN": 0.0}, "Marcus's_barrier_eV": {"HSE06": 0.03, "DD-r²SCAN": 0.16, "HISS": 0.15, "r²SCAN": 0.0}, "emitted_light_eV": {"HSE06": 0.27, "DD-r²SCAN": 0.68, "HISS": 0.66, "r²SCAN": 0.09}, "its_width_at_0_K_eV": {"DD-r²SCAN": 0.49, "HISS": 0.5}, "absorbed_light_that_frees_the_carrier_eV": {"HSE06": 1.59, "DD-r²SCAN": 2.07, "HISS": 2.09, "r²SCAN": 1.4}, "doubts_on_the_cross_section": "The coupling along the line is very weak, as it is where symmetry forbids it, so other vibrations, or a band just past the edge, may carry the capture. With the coupling at Al_N(-1) instead, HSE06 gives 2.4e-22 cm².", "direct_multiphonon_cross_section_at_300_K_cm²": {"HSE06": 9.6e-21, "DD-r²SCAN": 6.3e-22, "HISS": 7.5e-22, "r²SCAN": 1.6e-20}, "its_range_among_the_hybrids_in_decades": 1.2, "in_HSE06": {"coupling_eV_per_u½Å": 0.0008, "coupling_taken_at": "Al_N(-2)", "Sommerfeld_factor_at_300_K": 0.0077, "coefficient_at_300_K_cm³_per_s": 2e-13, "cross_section_cm²": {"150 K": 2.1e-21, "450 K": 1.9e-20}, "its_activation_energy_near_300_K_eV": 0.05}}, "hole_capture": {"reaction": "Al_N(-2) + h⁺ → Al_N(-1)", "centre": "attractive", "energy_released_eV": {"HSE06": 4.67, "DD-r²SCAN": 5.28, "HISS": 5.25, "r²SCAN": 4.17}, "barrier_rests_on_an_extended_curve_in": "HSE06, DD-r²SCAN, HISS and r²SCAN", "barrier_on_the_curves_eV": {"HSE06": "over 2.5", "DD-r²SCAN": "over 2.5", "HISS": "over 2.5", "r²SCAN": "over 2.5"}, "Marcus's_barrier_eV": {"HSE06": "over 2.5", "DD-r²SCAN": "over 2.5", "HISS": "over 2.5", "r²SCAN": "over 2.5"}, "emitted_light_eV": {"HSE06": 4.0, "DD-r²SCAN": 4.58, "HISS": 4.53, "r²SCAN": 3.51}, "its_width_at_0_K_eV": {"HSE06": 0.48, "DD-r²SCAN": 0.5, "HISS": 0.5, "r²SCAN": 0.48}, "absorbed_light_that_frees_the_carrier_eV": {"HSE06": 5.32, "DD-r²SCAN": 5.97, "HISS": 5.95, "r²SCAN": 4.82}, "doubts_on_the_cross_section": "In HSE06 the capture releases over three times its relaxation energy, where one vibration gives far too little, and other routes usually take over. The coupling along the line is very weak, as it is where symmetry forbids it, so other vibrations, or a band just past the edge, may carry the capture. An attractive centre often captures much faster through its hydrogen-like states.", "direct_multiphonon_cross_section_at_300_K_cm²": {"HSE06": "under 1e-24", "DD-r²SCAN": "under 1e-24", "HISS": "under 1e-24", "r²SCAN": "under 1e-24"}, "in_HSE06": {"coupling_eV_per_u½Å": 0.0011, "coupling_taken_at": "Al_N(-1)", "Sommerfeld_factor_at_300_K": 32.0}}, "agreement_between_methods": {"the_level_lies": {"in the gap's upper half": "HSE06, DD-r²SCAN, HISS and r²SCAN"}, "the_lower_barrier_on_the_curves_is": {"the electron's": "HSE06, DD-r²SCAN, HISS and r²SCAN"}, "the_electron's_capture_is": {"inverted": "HSE06, DD-r²SCAN, HISS and r²SCAN"}, "the_hole's_capture_is": {"inverted": "HSE06, DD-r²SCAN, HISS and r²SCAN"}, "range_of_λ_among_the_hybrids_as_percent_of_its_mean": 7}, "atoms_in_HSE06": {"orbital_that_takes_the_carrier": "By Löwdin's projections at x = 0.5 and one k-point, which can make like atoms differ, it has 44% on Al1 (mostly p), 12% on Al5 (mostly p), 11% on Al3 (mostly p), 6% on N2 (mostly p) and 6% on N1 (mostly p), and 3% on the half of the atoms that is furthest from the defect.", "bonds_and_near_distances_that_change_most_Å_from_-1_to_-2": ["Al6–N4 2.019 → 2.133", "Al5–Al1 2.274 → 2.222", "Al3–Al1 2.272 → 2.223", "N2–Al8 1.865 → 1.824", "Al7–N1 1.865 → 1.824", "N3–Al3 1.871 → 1.910"], "columns": "atom | place at x = 0, in Å from the defect's middle | move to x = 1, in Å | moments at x = 0 and 1, in μB | Bader charges likewise", "nearest_atoms": ["Al1 | 0.00 0.00 0.00 | 0.00 0.04 0.08 | 0.31 0.00 | 0.83 0.91", "Al2 | -0.01 -2.08 0.86 | 0.01 0.03 -0.03 | 0.03 0.00 | 2.30 2.26", "Al3 | 1.75 1.17 0.85 | 0.05 -0.07 -0.02 | 0.14 0.00 | 2.28 2.26", "Al4 | 0.01 0.06 -2.27 | -0.01 0.01 0.10 | 0.02 0.00 | 2.34 2.30", "Al5 | -1.75 1.16 0.87 | -0.05 -0.06 -0.03 | 0.15 0.00 | 2.28 2.26", "Al6 | 0.00 0.04 3.00 | 0.00 0.01 -0.13 | 0.01 0.00 | 2.47 2.46", "N1 | 3.15 0.10 0.11 | 0.09 -0.01 -0.01 | 0.06 0.00 | -2.48 -2.51", "N2 | -3.15 0.10 0.11 | -0.09 0.00 -0.01 | 0.06 0.00 | -2.48 -2.51", "N3 | 1.64 2.88 0.10 | 0.02 -0.01 0.01 | 0.01 0.00 | -2.51 -2.51", "Al7 | 4.69 0.96 0.69 | 0.03 0.01 0.01 | 0.01 0.00 | 2.48 2.48", "Al8 | -4.69 0.97 0.69 | -0.03 0.01 0.01 | 0.01 0.00 | 2.48 2.48", "N4 | 0.00 0.05 5.02 | 0.00 0.01 -0.02 | 0.00 0.00 | -2.47 -2.46"], "Bader_electrons_on_no_atom_in_the_whole_cell": [3.11, 3.68]}, "curves_in_HSE06": {"columns": "x | Q in u½Å | the cell's energy in eV above its own minimum, of Al_N(-1) | of Al_N(-2). Brackets mark a point that the curve leaves out, as one charge's electrons are changing their state there or before it, and a dash one that wasn't obtained.", "points": ["-2.34 | -3.42 | 2.602 | (4.686)", "-1.72 | -2.52 | 1.402 | 3.219", "-1.13 | -1.65 | 0.602 | 2.016", "-0.55 | -0.80 | 0.141 | 1.083", "0.00 | 0.00 | 0.000 | 0.459", "0.25 | 0.37 | 0.029 | 0.260", "0.50 | 0.73 | 0.117 | 0.116", "0.75 | 1.10 | 0.262 | 0.029", "1.00 | 1.46 | 0.466 | 0.000", "1.55 | 2.26 | (0.983) | 0.144", "2.11 | 3.09 | – | 0.608", "2.68 | 3.92 | – | 1.411", "3.25 | 4.76 | – | 2.616"]}, "host_crystal": {"primitive_cell_Å": ["3.1071 0.0000 0.0000", "-1.5536 2.6908 0.0000", "0.0000 0.0000 4.9789"], "supercell_matrix": [[-4, 0, 0], [1, -2, 2], [2, 5, 0]], "nearest_image_Å": 12.4, "means_over_directions_in_r²SCAN": {"optical_permittivity": 4.24, "static_permittivity": 8.23, "mean_longitudinal_optical_phonon_meV": 113}, "masses_of_one_band_and_valley_in_HSE06": {"electron": {"density_of_states": 0.3, "harmonic_mean": 0.3}, "hole": {"density_of_states": 1.6, "harmonic_mean": 0.64}}}, "run_times": ["HSE06 relaxation and search for lower electronic states in our DFT code, 3 runs (160 atoms): 15 to 17 s each on one H100.", "HSE06 in our DFT code: both charges' relaxations, the points of both curves, and the searches for lower electronic states (160 atoms): 105 s on one H100.", "HSE06 relaxation of the perfect supercell, and band edges in the primitive cell, in our DFT code (160 atoms): 16 s on one H200.", "HSE06 electron–phonon couplings with the band edges in our DFT code (160 atoms): 85 s on one H100.", "DD-r²SCAN in our DFT code: both charges' relaxations, the points of both curves, and the searches for lower electronic states (160 atoms): 145 s on one H100.", "DD-r²SCAN relaxation of the perfect supercell, and band edges in the primitive cell, in our DFT code (160 atoms): 17 s on one H200.", "HISS in our DFT code: both charges' relaxations, the points of both curves, and the searches for lower electronic states (160 atoms): 149 s on one H100.", "HISS relaxation of the perfect supercell, and band edges in the primitive cell, in our DFT code (160 atoms): 34 s on one H200.", "r²SCAN in our DFT code: both charges' relaxations, the points of both curves, and the searches for lower electronic states (160 atoms): 479 s on 32 vCPUs (AMD EPYC 9755).", "r²SCAN relaxation of the perfect supercell, and band edges in the primitive cell, in our DFT code (160 atoms): 12 s on one H200."]}